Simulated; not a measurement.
{"fragment": "Ir(C2H5)F5", "formula": "IrC2H5F5", "face": "IrAl(110)", "about": "Part of a network of reactions for the thermal atomic layer deposition of IrAl on itself. The slab was cut from the crystal at rev-vdW-DF2's lattice (a = 3.006 Å), and is 6.5 Å thick, with its lowest 50% of atoms held and Al and Ir outermost. In rev-vdW-DF2 it had the lowest surface energy, by only 1 to 3%, of 8 endings of 5 low-index faces that aren't polar, each in its smallest cell, at chemical potentials midway between those of the film's equilibria with its two neighbouring solids. In rev-vdW-DF2's tests of this slab with Cl, CO and an adatom, a finer k-mesh than the energies' moved an energy of adsorption by up to 0.04 eV (2.2%), a wider cell (where the site was the same) by 0.02 eV (1.0%), and more held layers by 0.08 eV (4.1%), where the percentages are of those energies' mean size.", "method": "Plane-wave PAW DFT. rev-vdW-DF2 made the structures and vibrations, from starts that learned potentials proposed, and r²SCAN+rVV10, optB88-vdW and RPBE are single points on those structures. optB88-vdW is close kin to rev-vdW-DF2, so their agreement shows little, and RPBE has no dispersion, so it binds large fragments too weakly. A star marks what is adsorbed. Each fragment is alone in its cell on a clean face, where a film that grows is crowded and rough. Energies are electronic, with no zero-point energy unless they say so. The slab is Al32Ir32, with its lowest 32 atoms held, in a cell of 1.02 nm² by 25 Å, with a dipole correction. Its k-mesh is 2×2 shifted for structures and 3×3 for energies, which are extrapolated from a Gaussian smearing of 0.2 eV. Each energy had a search for lower electronic states. rev-vdW-DF2's also tested for a magnet, and the other methods have spin only where it found one. Free molecules and solids were relaxed in rev-vdW-DF2 too, in cells and meshes of their own, and each method has one cutoff for them and the slab. Atoms count as bonded within 1.22 times the sum of their covalent radii plus 0.1 Å, and hollows of different stacking aren't told apart. Wavenumbers are with the slab held still, so by the reduced mass the stretch of a bond to one of its atoms is too low, by up to about half where that atom is much the lighter.", "search": "The learned potential PET-MAD relaxed 112 starts, which were made by docking it at random sites. It then tried 96 changes to the lowest. Another learned potential relaxed 144 more starts. DFT relaxed 5 of the proposed structures.", "known_errors": ["Against 9 binding energies of H, O and small molecules on Ru, Rh and Ir, derived from measurements, the mean absolute error was 0.33 eV (29% of the mean size) in rev-vdW-DF2, 0.49 (43%) in r²SCAN+rVV10, 0.33 (29%) in optB88-vdW and 0.29 (25%) in RPBE. In rev-vdW-DF2, all of them were too strong. RPBE's error is mostly that of NH₃ and two alkanes, which it binds too weakly or not at all. In rev-vdW-DF2, 7 differences between them of over 0.2 eV (0.61 on average) were 25% off, and 100% had the right sign. So rev-vdW-DF2 missed our pass mark (0.2 eV and 25%, with differences under 50% off and 85% right in sign). Trends between faces are barely tested. No measured case had a halogen, a precursor or a large ligand, or was on Mo or a compound.", "In all 26 whole reactions that were checked against tabulated enthalpies (of metal halides, carbonyls and RuO₄), all four methods put the way from the gaseous precursor to the film too far uphill, by a mean 1.6 to 1.9 eV a molecule (47% to 57% of the mean size). Their spread doesn't show this error, and how it's shared among the steps is unknown.", "A random 75 early fragments were searched again, about three times as hard and from another seed. In rev-vdW-DF2 that found a state over 0.1 eV lower (3% of a mean formation energy) in 6 of them, by at most 0.8 eV. The larger ones among them had had about 50 to 65 starts on PET-MAD, where later ones have 112."], "first_starts_that_became_something_else_on_PET-MAD": {"Ir(C2H5)F4* + F*": 73, "Ir(C2H5)F3* + 2 F*": 20, "IrF5* + C2H5*": 1}, "formation_energy_eV": {"reaction": "Ir(solid) + 2 CH4(g) + 5 HF(g) → Ir(C2H5)F5* + 4 H2(g)", "rev-vdW-DF2": 2.53, "r²SCAN+rVV10": 2.19, "optB88-vdW": 1.81, "RPBE": 3.95, "range": "2.14 eV, 82% of their mean size (0.72 eV without RPBE)", "signs": "agree"}, "in_rev-vdW-DF2": {"bonded": "F to 1 Al (×2); F to 1 Ir", "bonds_to_the_slab_Å": {"F11–Al(s)": [1.82], "F12–Al(s)": [1.74], "F13–Ir(s)": [2.26]}, "own_bonds_Å": {"Ir1–C2": 2.04, "C2–C5": 1.52, "Ir1–F9": 1.88, "Ir1–F10": 1.88, "Ir1–F11": 2.07, "Ir1–F12": 2.36, "Ir1–F13": 2.0}, "bader_charge_e": -1.63, "bader_charges_e": {"Ir1": 1.66, "C2": -0.05, "C5": 0.02, "F9": -0.52, "F10": -0.52, "F11": -0.8, "F12": -0.85, "F13": -0.63}, "work_function_eV": {"clean": 5.22, "with_it": 6.23}, "d_band_centre_of_the_bonded_atoms_when_clean_eV": -1.69, "moment_of_the_cell_μB": 1.11, "largest_move_of_a_slab_atom_Å": 0.33, "poses_and_their_eV_above_it_on_the_structures_mesh": [["F to 1 Al (×2); F to 1 Ir", 0.0], ["F to 1 Al (×2); F to 1 Ir", 0.11], ["F to 1 Ir; F to 1 Al (×2)", 0.11]], "structure_Å": "Ir1 0.00 0.00 3.31; C2 0.17 1.76 4.34; H3 -0.50 1.66 5.21; H4 1.21 1.76 4.70; C5 -0.14 2.99 3.52; H6 -1.21 3.04 3.23; H7 0.08 3.90 4.10; H8 0.47 3.04 2.59; F9 -1.48 -0.53 4.34; F10 1.29 -0.77 4.45; F11 1.56 0.58 2.08; F12 -0.18 -1.99 2.07; F13 -1.27 0.79 1.98; Al(s) 1.67 0.49 0.27; Al(s) -0.12 -2.03 0.33; Ir(s) -0.94 0.45 -0.23"}, "run_times": ["a search for a fragment's poses with the learned potential PET-MAD (77 atoms): 630 s on 16 vCPUs (AMD EPYC).", "relaxations with a learned potential, and not DFT (77 atoms): 33 s on one shared H100.", "rev-vdW-DF2 relaxation of a slab, 6 runs (64 to 77 atoms): 18 to 2,387 s each on 16 vCPUs (AMD EPYC, Intel Xeon).", "rev-vdW-DF2 single point on a slab, with a search for lower electronic states, 3 runs (64 to 77 atoms): 13 to 432 s each on 16 vCPUs (AMD EPYC, Intel Xeon).", "r²SCAN+rVV10 single point on a slab, with a search for lower electronic states, 2 runs (64 to 77 atoms): 79 to 720 s each on 16 vCPUs (AMD EPYC, Intel Xeon).", "optB88-vdW single point on a slab, with a search for lower electronic states, 2 runs (64 to 77 atoms): 30 to 647 s each on 16 vCPUs (AMD EPYC, Intel Xeon).", "RPBE single point on a slab, with a search for lower electronic states, 2 runs (64 to 77 atoms): 19 to 194 s each on 16 vCPUs (AMD EPYC).", "rev-vdW-DF2 force constants of an adsorbate by finite differences in the DFT code, 3 runs (77 atoms): 336 to 477 s each on 16 vCPUs (AMD EPYC)."]}